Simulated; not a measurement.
{"formula": "Y2ScMg", "space_group": "Cmmm", "property": "magnetic ground state among collinear orders", "method": {"name": "r²SCAN", "program": "dft", "known_error": "On metals with no moment on V to Ni or in an f shell in our tests, it told rightly whether a magnet has a net moment or is an antiferromagnet in 4 of 7, gave moments to 7 of 18 that have no magnetic order, and made weak magnets' moments several times too large. Its competing phases and elements may have used any of our builds. Put on one zero, their energies agreed within 0.13 meV per atom in nine of ten, but about one magnetic run in fifty ended in another state."}, "notes": ["The moments are spins alone, and a site's is that within a sphere whose radius is about 0.4 of its atom's shortest bond."], "caution": "Some of these results are doubtful; see the notes after them.", "structure": {"cell": {"a": 7.479, "b": 8.109, "c": 3.768}, "sites": [["Y", "4e", 0.25, 0.25, 0], ["Sc", "2c", 0.5, 0, 0.5], ["Mg", "2d", 0, 0, 0.5]], "relaxed_in": "r²SCAN", "starting_structure": "a calculated one from the Alexandria database"}, "values": {"magnetic_order": "antiferromagnetic", "kind_of_order_is_decided_in_this_method": true, "net_moment_μB_per_formula_unit": 0.0, "site_moments_μB": {"Y": [0.26, -0.26, 0.0], "Sc": [0.05, -0.05]}, "list_of_orders": [{"order": "the ground state's order (spins opposed in half of the Y–Y pairs at 5.49 Å)", "energy_meV_per_magnetic_atom": -7.7}, {"order": "no moments", "energy_meV_per_magnetic_atom": 0}]}, "ground_state": {"method": "r²SCAN", "program": "dft", "energy_above_hull_meV_per_atom": 84}, "notes_on_the_results": {"notes": ["By their coarse meshes of k-points, the list's energies can be several meV off.", "Spins are parallel out to 3.77 Å, and opposed in half of the Y–Y pairs at 5.52 Å and in half at 6.68 Å. The spins form alternating (110) layers, 5.5 Å apart. Only some starts reach its moments, and DFT often gives such a metal moments that the real one lacks, so this one's may not be real.", "This is the lowest state found from seven collinear starts. The list's distances and energies, per magnetic atom, are from rougher runs with fewer k-points, on the structure relaxed from parallel spins. With the two compared states relaxed and with the full k-points, this state lies 15.1 meV per magnetic atom below the state without moments. The atoms that count as magnetic here are half of the Y.", "In its magnetic order, a distortion strains the crystal by up to 0.2%, which is averaged out in the structure that is given."]}}